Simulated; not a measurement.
{"property": "capture of carriers at a defect's level", "host": "4H-SiC", "formula": "SiC", "space_group": "P6_3mc", "defect": "Si on a site of C next to an interstitial N", "symbol": "Si_C–N_i", "level": "(+1/0)", "lies_on": "the hexagonal site of C", "method": "Every value is calculated by DFT, and not measured, in our plane-wave PAW DFT code. Each is under its method's name: the screened hybrid HSE06; DD-r²SCAN, which is r²SCAN with a share of 1/ε∞ = 0.151 of unscreened exact exchange; the middle-range hybrid HISS; or plain r²SCAN, whose gap is too narrow. The cell has 160 sites, on r²SCAN's lattice, with a shifted 2×2×2 k-mesh and smooth cutoffs centred on 480 eV (HSE06 and HISS) and 510 eV (DD-r²SCAN and r²SCAN). Each charge's start came from a search of many sites, shapes and spins in r²SCAN and HSE06, on an earlier build, or from further HSE06 relaxations that bettered it. HSE06 relaxed those starts. To find two states that a downhill path joins, one charge's structure is then given the other charge and relaxed. Each method relaxed both states at those spins, and followed each along the line through the minima, with closed shells kept unpolarised. Lower electronic states were searched for at both minima's structures, and not at the other points. The points take a looser SCF tolerance than the default, which moved a test's energy by under 0.2 meV. Where the carrier leaves its orbital on the defect, the difference of the two curves is extended as a straight line. Levels have Kumagai and Oba's correction (Phys. Rev. B 89, 195205), and count from that method's own band edges. The ions beyond the cell are added, as a second vibration that a point charge displaces, to the relaxation energies, Huang–Rhys factors, light, barriers and cross-sections. Cross-sections follow Alkauskas, Yan and Van de Walle (Phys. Rev. B 90, 075202), on each method's anharmonic curves. All take HSE06's electron–phonon coupling with the bands within 26 meV of the edge, uncorrected for the cell's charge, and a point charge's Sommerfeld factor at HSE06's harmonic mean mass. That analysis is by our own code. There is no spin–orbit coupling, dispersion term, vibrational entropy or narrowing of the gap by vibrations.", "lab_check": {"result": "This kind missed most of the marks that were set before it was compared with measurements. Only its levels passed. The figures are HSE06's, mostly for Si, Ge and GaN, and no gate oxide or silicon nitride was checked.", "levels": "Passed in HSE06 and DD-r²SCAN, and missed in the other two. 55 of 57 were found, and missed by 0.13 eV on average (10% of the gap), and by up to 0.67. DD-r²SCAN's missed by 0.13, HISS's by 0.18 and r²SCAN's by 0.28. Differences within a host missed by 0.14 eV, which is 90% of their mean size, though those over 0.2 eV had the right sign in 93% of pairs. The only three in oxides (Ga₂O₃ and ZnO) were all about 0.4 eV too shallow (34 to 71% of their depth). HSE06's gaps of GaN and AlN are 8% too narrow, and the other hybrids' 5 to 16% too wide. Oxides' gaps may be further off.", "relaxation_energies": "Missed. 20 were too large by 0.17 eV on average (53% of the measured mean), as an offset and not a factor, and the other hybrids' were larger still. In GaN about 0.07 eV of that comes from how the measured ones are defined. Changes within a host were good to 28%, and those over 0.1 eV had the right sign in 96% of pairs. Ten phonon energies were 37% too low, largely as they leave out the ions beyond the cell.", "light": "Missed. All 16 energies were too low, by 0.45 eV on average (17%; DD-r²SCAN's missed by 12% and HISS's by 11%) and by up to 1.3 in ZnO, though changes over 0.2 eV within a host all had the right sign. Ten widths in GaN were within 11% on average, but their order was unreliable.", "cross_sections": "Missed badly. 30 of 44 got a value. The 16 that release under three times their relaxation energy were off by a median factor of 10, and by up to 10⁵. The other 14 were off by a median factor of about 6,000, and by up to 10¹⁰ or more, nearly all too low, as were all 7 at attractive centres.", "barriers": "Missed. The cross-sections' own had a value for only 11, which missed by 0.02 eV on average, or as much as their size. Of the 16 classical barriers on the curves, 8 were under 0.1 eV, and the rest were 0.12 to 2.3 eV. So a high barrier or a small cross-section here doesn't show that the real capture is slow."}, "known_error": "A random sample, of 69 levels of 25 defects, was repeated in HSE06 in a cell about twice as large, at one k-point. In gaps over 2 eV the levels moved by 0.3% of the gap on average, the relaxation energies by 1.5% of their mean and the barriers by 5% of theirs. In narrower gaps those were 1.3%, 7% and 27%, the last mostly in a few cases. Cross-sections typically moved under twofold, but at worst by over 10⁵ (in Ge). By the later, fuller set of those repeats, about one in nine distances between the minima, and one in seven Huang–Rhys factors, moved by 10% or more. Searching 26 crossings in all coordinates changed their barriers by about 20% of their mean, and lowered 5 by over 0.1 eV. In a small cell, VASP's HSE06 repeated 172 sums of the two relaxation energies to 0.3% of their mean in the wider gaps, and to 0.5% in the narrower. In one more it ended in another electronic state, and was 55% higher. A barrier that rests on an extended curve is rough. Searching 61 defects again, with three times the random moves, found a lower state at 7 of their 183 stable charges (4%).", "definitions": "Q is the mass-weighted distance along the straight line from the higher charge's minimum (x = 0) to the lower's (x = 1). A charge's relaxation energy is its energy at the other's structure above its own minimum. Its phonon energy is from the cell's curvature along Q about that minimum, and its Huang–Rhys factor counts the phonons in its relaxation. A barrier on the curves is the least classical energy at which the two states meet, with the carrier at its band's edge. Tunnelling or a crossing off the line can make a real activation energy far lower, and a repulsive centre's field adds to it. Marcus's is (released − λ)²/4λ, for the mean relaxation energy λ, where the two are within twofold. A capture is inverted if it releases more than the final charge's relaxation energy. Light's energies are vertical ones, between the level and that band's edge. They're given where they lie in the gap and both charges keep the carrier on the defect, and don't show that it glows. A width is at half height, for a Gaussian. It takes one vibration along the line for all those in the cell, and so is narrower than they would give wherever soft and stiff ones both take part. A cross-section is for direct capture by many phonons alone, into one final structure, and is the coefficient over √(3kT/m), with the density-of-states mass. It leaves out capture through excited or hydrogen-like states, other vibrations, Auger capture and light, so a real one can be far larger. The carrier is taken to be in its band, though many oxides trap holes by themselves. A host's atom between the sites, with an empty site beside it, has sometimes just swung aside by about 1 Å, with its bonds whole. A small v is a vacancy.", "notes_with_values_in_HSE06_unless_they_name_another_method": ["Some of these results are doubtful; see the notes after them."], "band_gap_eV": {"HSE06": 3.14, "DD-r²SCAN": 3.5, "HISS": 3.68, "r²SCAN": 2.61}, "level_above_valence_band_eV": {"HSE06": 2.34, "DD-r²SCAN": 2.39, "HISS": 2.6, "r²SCAN": 1.87}, "distance_between_the_minima_u½Å": {"HSE06": 5.13, "DD-r²SCAN": 4.9, "HISS": 4.78, "r²SCAN": 5.03}, "longest_move_of_an_atom_Å": {"HSE06": 0.83, "DD-r²SCAN": 0.8, "HISS": 0.78, "r²SCAN": 0.82}, "part_of_each_relaxation_energy_from_ions_beyond_the_cell_eV": 0.09, "states": [{"charge": 1, "net_spin_μB": 0, "structure_in_HSE06": "One N lies 0.92 Å from a 4-fold site of C, with 3 Si at 1.68 to 1.69 Å. One Si lies 0.99 Å from a 4-fold site of C, with 1 N at 1.68 Å, 2 C at 2.07 to 2.46 Å and 3 Si at 2.11 to 2.29 Å. Those two atoms are 1.68 Å apart.", "relaxation_energy_eV": {"HSE06": 0.53, "DD-r²SCAN": 0.51, "HISS": 0.52, "r²SCAN": 0.48}, "phonon_energy_meV": {"HSE06": 34, "DD-r²SCAN": 33, "HISS": 34, "r²SCAN": 33}, "Huang_Rhys_factor": {"HSE06": 14.0, "DD-r²SCAN": 13.0, "HISS": 13.0, "r²SCAN": 13.0}}, {"charge": 0, "net_spin_μB": 1, "structure_in_HSE06": "One N lies between the sites, with 3 Si at 1.64 to 1.68 Å. One Si lies 0.58 Å from a 4-fold site of C, with 1 N at 1.64 Å and 4 Si at 2.07 to 2.57 Å. Those two atoms are 1.64 Å apart.", "relaxation_is_a_rough_one_from_an_extended_curve_in": "HSE06 and r²SCAN", "relaxation_energy_eV": {"HSE06": 0.77, "DD-r²SCAN": 0.86, "HISS": 0.93, "r²SCAN": 0.74}, "phonon_energy_meV": {"HSE06": 27, "DD-r²SCAN": 28, "HISS": 28, "r²SCAN": 27}, "Huang_Rhys_factor": {"HSE06": 26.0, "DD-r²SCAN": 28.0, "HISS": 30.0, "r²SCAN": 25.0}}], "electron_capture": {"reaction": "Si_C–N_i(+1) + e⁻ → Si_C–N_i(0)", "centre": "attractive", "energy_released_eV": {"HSE06": 0.8, "DD-r²SCAN": 1.12, "HISS": 1.08, "r²SCAN": 0.74}, "barrier_rests_on_an_extended_curve_in": "HSE06, DD-r²SCAN, HISS and r²SCAN", "barrier_on_the_curves_eV": {"HSE06": 0.0, "DD-r²SCAN": 0.09, "HISS": 0.03, "r²SCAN": 0.0}, "Marcus's_barrier_eV": {"HSE06": 0.01, "DD-r²SCAN": 0.07, "HISS": 0.04, "r²SCAN": 0.01}, "emitted_light_eV": {"DD-r²SCAN": 0.26, "HISS": 0.15}, "absorbed_light_that_frees_the_carrier_eV": {"HSE06": 1.33, "DD-r²SCAN": 1.63, "HISS": 1.6, "r²SCAN": 1.23}, "direct_multiphonon_cross_section_at_300_K_cm²": {"HSE06": 9.3e-14, "DD-r²SCAN": 1.4e-14, "HISS": 4e-14, "r²SCAN": 9.7e-14}, "its_range_among_the_hybrids_in_decades": 0.8, "in_HSE06": {"coupling_eV_per_u½Å": 0.013, "coupling_taken_at": "Si_C–N_i(0)", "Sommerfeld_factor_at_300_K": 9.5, "coefficient_at_300_K_cm³_per_s": 1.8e-06, "cross_section_cm²": {"150 K": 2e-13, "450 K": 5.8e-14}, "its_activation_energy_near_300_K_eV": -0.03}}, "hole_capture": {"reaction": "Si_C–N_i(0) + h⁺ → Si_C–N_i(+1)", "centre": "neutral", "energy_released_eV": {"HSE06": 2.34, "DD-r²SCAN": 2.39, "HISS": 2.6, "r²SCAN": 1.87}, "barrier_on_the_curves_eV": {"HSE06": "not found, as the level stops moving", "DD-r²SCAN": "not found, as the level stops moving", "HISS": "not found, as the level stops moving", "r²SCAN": "not found, as the level stops moving"}, "Marcus's_barrier_eV": {"HSE06": 1.09, "DD-r²SCAN": 1.05, "HISS": 1.21, "r²SCAN": 0.64}, "emitted_light_eV": {"HSE06": 1.81, "DD-r²SCAN": 1.88, "HISS": 2.09, "r²SCAN": 1.38}, "its_width_at_0_K_eV": {"HSE06": 0.26, "DD-r²SCAN": 0.26, "HISS": 0.26, "r²SCAN": 0.26}, "absorbed_light_that_frees_the_carrier_eV": {"DD-r²SCAN": 3.25, "HISS": 3.54}, "no_cross_section": "The curves give none."}, "agreement_between_methods": {"the_level_lies": {"in the gap's upper half": "HSE06, DD-r²SCAN, HISS and r²SCAN"}, "the_electron's_capture_is": {"inverted": "HSE06, DD-r²SCAN and HISS", "not inverted": "r²SCAN"}, "the_hole's_capture_is": {"inverted": "HSE06, DD-r²SCAN, HISS and r²SCAN"}, "range_of_λ_among_the_hybrids_as_percent_of_its_mean": 11}, "atoms_in_HSE06": {"orbital_that_takes_the_carrier": "By Löwdin's projections at x = 0.43 and one k-point, which can make like atoms differ, it has 44% on Si1 (mostly p), 7% on Si6 (mostly p) and 5% on C1 (mostly s), and 6% on the half of the atoms that is furthest from the defect.", "bonds_and_near_distances_that_change_most_Å_from_+1_to_0": ["C1–Si1 2.074 → 3.091", "Si2–Si1 3.037 → 2.555", "Si3–Si1 2.292 → 2.566", "Si6–C1 2.095 → 1.922", "C1–Si3 2.016 → 1.905", "Si5–Si1 2.181 → 2.072"], "columns": "atom | place at x = 0, in Å from the defect's middle | move to x = 1, in Å | moments at x = 0 and 1, in μB", "nearest_atoms": ["N1 | 0.79 -0.02 0.29 | 0.03 0.04 0.30 | 0.00 0.05", "Si1 | -0.79 0.02 -0.29 | 0.47 0.69 -0.09 | 0.00 0.36", "Si2 | 1.80 1.27 0.69 | 0.08 0.03 0.08 | 0.00 0.03", "Si3 | 0.42 -1.57 0.84 | -0.21 0.04 -0.07 | 0.00 0.03", "C1 | -1.35 -1.97 -0.04 | -0.07 -0.20 0.04 | 0.00 0.03", "Si4 | -1.83 1.51 0.78 | -0.05 0.02 -0.04 | 0.00 0.03", "Si5 | -0.04 0.42 -2.29 | 0.10 0.02 -0.10 | 0.00 0.06", "Si6 | -1.42 -3.95 0.61 | -0.04 -0.03 -0.01 | 0.00 0.01"]}, "curves_in_HSE06": {"columns": "x | Q in u½Å | the cell's energy in eV above its own minimum, of Si_C–N_i(+1) | of Si_C–N_i(0). Brackets mark a point that the curve leaves out, as one charge's electrons are changing their state there or before it, and a dash one that wasn't obtained.", "points": ["-0.54 | -2.77 | 2.680 | –", "-0.44 | -2.25 | 1.460 | –", "-0.32 | -1.64 | 0.622 | –", "-0.26 | -1.33 | 0.360 | (1.149)", "0.00 | 0.00 | 0.000 | (0.665)", "0.14 | 0.73 | 0.050 | 0.560", "0.29 | 1.47 | 0.148 | 0.469", "0.43 | 2.20 | 0.240 | 0.367", "0.57 | 2.93 | 0.304 | 0.251", "0.71 | 3.67 | 0.341 | 0.135", "0.86 | 4.40 | 0.373 | 0.040", "1.00 | 5.13 | 0.438 | 0.000", "1.28 | 6.56 | 0.807 | 0.228", "1.44 | 7.38 | 1.241 | 0.626", "1.63 | 8.37 | 2.014 | 1.409", "1.83 | 9.41 | (3.129) | 2.587"]}, "host_crystal": {"primitive_cell_Å": ["3.0779 0.0000 0.0000", "-1.5390 2.6655 0.0000", "0.0000 0.0000 10.0772"], "supercell_matrix": [[0, 4, 0], [2, -1, -1], [-5, -2, 0]], "nearest_image_Å": 12.3, "means_over_directions_in_r²SCAN": {"optical_permittivity": 6.64, "static_permittivity": 10.0, "mean_longitudinal_optical_phonon_meV": 121}, "masses_of_one_band_and_valley_in_HSE06": {"electron": {"density_of_states": 0.35, "harmonic_mean": 0.34}, "hole": {"density_of_states": 1.6, "harmonic_mean": 0.68}}}, "notes_on_the_results": {"notes_with_values_in_HSE06_unless_they_name_another_method": ["This Si_C–N_i(0) lies 0.72 eV above the lowest that was found at that charge, which lies on the quasi-cubic site of C. The level between the two charges' lowest states, which needs a change of site, is at 1.61 eV from the valence band's edge.", "In HSE06, DD-r²SCAN, HISS and r²SCAN the level stops moving along the line before it reaches the valence band. An excited state, which an extended curve may follow, or other motions could still take it there, so this doesn't show that holes are captured slowly.", "In HSE06, DD-r²SCAN, HISS and r²SCAN an atom moves by over 0.6 Å, so one straight vibration describes the change only roughly."]}, "run_times": ["HSE06 relaxation and search for lower electronic states in our DFT code, 4 runs (161 atoms): 26 to 35 s each on one H100.", "HSE06 in our DFT code: both charges' relaxations, the points of both curves, and the searches for lower electronic states (161 atoms): 256 s on one H100.", "HSE06 relaxation of the perfect supercell, and band edges in the primitive cell, in our DFT code (160 atoms): 14 s on one H200.", "HSE06 electron–phonon couplings with the band edges in our DFT code (161 atoms): 138 s on one H100.", "DD-r²SCAN in our DFT code: both charges' relaxations, the points of both curves, and the searches for lower electronic states (161 atoms): 304 s on one H100.", "DD-r²SCAN relaxation of the perfect supercell, and band edges in the primitive cell, in our DFT code (160 atoms): 15 s on one H200.", "HISS in our DFT code: both charges' relaxations, the points of both curves, and the searches for lower electronic states (161 atoms): 344 s on one H100.", "HISS relaxation of the perfect supercell, and band edges in the primitive cell, in our DFT code (160 atoms): 38 s on one H200.", "r²SCAN in our DFT code: both charges' relaxations, the points of both curves, and the searches for lower electronic states (161 atoms): 1,426 s on 32 vCPUs (Intel Xeon 6975P-C).", "r²SCAN relaxation of the perfect supercell, and band edges in the primitive cell, in our DFT code (160 atoms): 17 s on 32 vCPUs (AMD EPYC)."]}